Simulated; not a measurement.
{"formula": "LuOI", "space_group": "P4/nmm", "property": "Seebeck coefficient against doping and temperature", "of": {"carriers": "electrons"}, "method": {"name": "Boltzmann equation at a constant relaxation time, on r²SCAN's bands with spin–orbit coupling and without rVV10", "program": "The DFT code and BoltzTraP2 26.3.1", "known_error": "In our only tests with gaps over 1 eV in r²SCAN, on three oxides and TiCoSb, whose gaps reach 2.2 eV, it fell short of all 14 measured coefficients, typically by a third. Our checks add no k-points between the lines that a note describes, so a value can occasionally be off by several times what they show, above all where many bands cross near an edge, as in a supercell."}, "notes": ["Each mass is that of one parabolic band with as many electrons and the same conductivity or Seebeck coefficient.", "The values without an axis are for grains of all orientations side by side.", "While one sign of carrier conducts, the coefficient depends on how the relaxation time changes with energy, and not on its length. The second set of values has scattering in proportion to the density of states, which in doped crystals missed measurements by more, nearly always falling short, and sometimes had the wrong sign.", "Doping only moves the Fermi level in the static crystal's bands, which is crude at 10²¹ per cm³. Phonon drag and polarons are left out, and whether the crystal can be so doped or so heated isn't calculated.", "The remaining notes are on the crystal's structure and ground state.", "The gap in r²SCAN+rVV10 is typically 20 to 30% too narrow, by our tests.", "With spin–orbit coupling a gap in r²SCAN+rVV10 is usually too narrow, so it needn't be nearer the real one than the gap without."], "caution": "Some of these results are doubtful; see the notes after them.", "structure": {"origin_choice": 2, "cell": {"a": 3.842, "c": 9.159}, "sites": [["Lu", "2c", 0.25, 0.25, 0.116], ["O", "2a", 0.75, 0.25, 0], ["I", "2c", 0.25, 0.25, 0.6788]], "relaxed_in": "r²SCAN+rVV10", "starting_structure": "a measured one from the Crystallography Open Database"}, "values": {"net_doping_per_cm3": [1e+18, 1e+19, 1e+20, 1e+21], "seebeck_coefficient_microvolt_per_K": {"300 K": [-658, -460, -263, -81], "600 K": [-724, -526, -328, -132], "900 K": [-761, -562, -364, -166]}, "seebeck_coefficient_with_scattering_by_density_of_states_microvolt_per_K": {"300 K": [-646, -447, -251, -80], "600 K": [-718, -519, -322, -129], "900 K": [-755, -557, -358, -162]}, "seebeck_coefficient_by_axis_microvolt_per_K": {"a": {"300 K": [-669, -471, -274, -84], "600 K": [-732, -534, -335, -136], "900 K": [-766, -568, -369, -170]}, "c": {"300 K": [-608, -410, -210, -37], "600 K": [-664, -466, -268, -84], "900 K": [-704, -505, -308, -120]}}, "conductivity_over_relaxation_time_1e18_per_ohm_m_s": {"300 K": [0.013, 0.13, 1.4, 16], "600 K": [0.015, 0.15, 1.5, 16], "900 K": [0.016, 0.16, 1.6, 17]}, "conductivity_over_relaxation_time_by_axis_1e18_per_ohm_m_s": {"a": {"300 K": [0.016, 0.16, 1.7, 22], "600 K": [0.02, 0.2, 2.0, 23], "900 K": [0.022, 0.22, 2.2, 24]}, "c": {"300 K": [0.0071, 0.071, 0.68, 3.8], "600 K": [0.0051, 0.051, 0.49, 3.5], "900 K": [0.0041, 0.041, 0.4, 3.2]}}, "fermi_level_above_the_conduction_band_bottom_eV": {"300 K": [-0.14, -0.08, -0.02, 0.1], "600 K": [-0.32, -0.2, -0.08, 0.1], "900 K": [-0.51, -0.33, -0.15, 0.08]}, "conductivity_mass_in_electron_masses": {"300 K": [2.1, 2.1, 2.1, 1.8], "600 K": [1.9, 1.9, 1.9, 1.7], "900 K": [1.8, 1.8, 1.8, 1.7]}, "seebeck_mass_in_electron_masses": {"300 K": [3.6, 3.6, 3.5, 2.8], "600 K": [3.0, 3.0, 2.9, 2.6], "900 K": [2.6, 2.6, 2.6, 2.4]}, "highest_power_factor_over_relaxation_time_1e10_W_per_m_K2_s": {"300 K": 13, "600 K": 29, "900 K": 47}, "doping_at_that_power_factor_per_cm3": {"300 K": 4e+20, "600 K": 7e+20, "900 K": 1e+21}, "seebeck_coefficient_at_that_power_factor_microvolt_per_K": {"300 K": -144, "600 K": -157, "900 K": -166}, "gap_of_these_bands_eV": 3.47}, "ground_state": {"method": "r²SCAN+rVV10", "program": "dft", "energy_above_hull_meV_per_atom": 0, "magnetic_order": "none"}, "notes_on_the_results": {"notes": ["The bands have a gap of 3.47 eV, against a gap of 3.68 eV without spin–orbit coupling.", "Within 0.3 eV of their bottom, the conduction bands have minima at a point near k = (0.46, 0.45, 0) (one valley) and at Γ (one valley, 0.23 eV higher). Here k is in the reciprocal axes of the conventional cell. Valleys with a barrier of under 15 meV between them count as one. Where two bands cross, the interpolation can make the crossing look like a valley.", "The sums count the calculated bands' states within 1.2 eV of the band edges, with BoltzTraP2's limit on the Fermi function's argument (fd._FD_XMAX) set to 60. For the second set, our script finds the mean squared velocity at each energy in bins of 0.005 meV, on up to eight randomly shifted k-meshes.", "BoltzTraP2 interpolated the bands from 656 k-points that symmetry leaves distinct, and misses further points near the edges by about 1 meV. The crystal's lattice planes lie up to 9.2 Å apart, so each k-point near a band edge was put on a line of 12 across the zone, at right angles to those planes. As a check, the sums were repeated with lines of half as many, and with a Fourier series that is smoother from one line to the next, each time with other random shifts. That changes the given tables of Seebeck coefficients and conductivities by 1% or less, with a coefficient's size taken as at least 86 μV/K and at most 500.", "The highest power factor is sought among the dopings of 10¹⁷ to 10²¹ per cm³ that give the coefficient the carriers' own sign, and leave the Fermi level within 0.5 eV of the gap. At 900 K it is still rising at one of those limits."]}, "run_times": {"this_property": ["r²SCAN single point, 2 runs (6 atoms): 4 s (72 k-points) and 9 s (294 k-points) on 4 vCPUs (AMD EPYC).", "r²SCAN single point with band energies, 2 runs (6 atoms, 72 k-points): 7 s (bands at 20 k-points) and 8 s (bands at 65 k-points) on 4 vCPUs (AMD EPYC).", "r²SCAN+SOC single point with band energies, 3 runs (6 atoms, 72 k-points): from 8 s (bands at 40 k-points) to 26 s (bands at 229 k-points) on 16 vCPUs (AMD EPYC), summing to 56 s.", "r²SCAN+SOC single point with band energies, 2 runs (6 atoms, 72 k-points): 39 s (bands at 138 k-points) and 41 s (bands at 137 k-points) on 4 vCPUs (Intel Xeon).", "BoltzTraP2, band interpolation and Boltzmann transport, 3 runs (6 atoms, 7 bands): from 12 s (656 irreducible k-points) to 15 s (486 irreducible k-points) on 4 vCPUs (AMD EPYC), summing to 39 s.", "BoltzTraP2, band interpolation and search for valleys (6 atoms, 7 bands, 387 irreducible k-points): 3 s on 4 vCPUs (Intel Xeon).", "Together these used 25 vCPU-minutes."]}}